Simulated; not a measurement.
{"material": "amorphous GaTbO₃ on monolayer WSe₂", "family": "amorphous insulators on monolayer channels", "design": {"channel": "WSe2", "host": "Ga", "guest": "Tb", "share": 0.5, "nitrogen": 0}, "what": "one periodic stack of amorphous GaTbO₃ and monolayer WSe₂, with two interfaces", "formula": "Ga26Tb26W12H8O82Se24", "method": "A stack is periodic, with one perfect trigonal prismatic sheet of 12 formula units between the two faces of a film of the insulator. The film was melted and quenched alone by the learned potential PET-MAD, with every mass set to 25 u, and four hydrogens on each face, which extra anions balance (two H₂O in an oxide). Restraints kept it within 21 Å, the anions apart, and each hydrogen on an anion near its face. That potential, with D3's dispersion, laid the sheet on the film and set the stack's height. Then r²SCAN+rVV10 relaxed its atoms for up to about eight steps at Γ, and r²SCAN at one other k-point lined up the sheet and the film's middle by the potentials at their atoms. The insulator's edges are medians over 6 cells of the glass alone, which PET-MAD quenched and r²SCAN relaxed. They are from PBE0 with 1/ε∞ of exact exchange, in one snapshot of PET-MAD's zero-point and 300 K vibrations. The sheet is cut from the 2H crystal, as r²SCAN+rVV10 relaxes that. Its edges are the free sheet's in HSE06, each moved as spin–orbit coupling moves r²SCAN's. The code is our DFT code, but for the crystal, the spin–orbit shifts and the glass's ε∞, which are VASP's.", "check_against_measurements": {"summary": "This method failed its check, against 20 barriers for holes by photoemission on MoS₂ and WS₂ of one or more layers. A change of insulator was 1.31 eV off (root mean square), where 0.5 was allowed and predicting no change gives 1.28. The values were 1.0 eV off, and the worst, one each of TiO₂ and ZnO, 2.5 eV. Three changes of channel on silica were 0.95 eV off, against 0.57. Six conduction edges by internal photoemission were from 0.4 eV too low to 1.4 eV too high. These figures are from before hydrogen was tethered to the anions in the melt. The channel's gap, which the barrier for electrons subtracts, is unchecked, as are the density, the permittivity and the bonds.", "properties": {}}, "known_limit": "Where our DFT code holds a lanthanide's 4f shell in the core, it uses pslibrary's PAW files with an added f projector. That projector was set by agreement with VASP, so a repeat in VASP isn't wholly independent.", "caveats": ["The barriers rest on the dipoles of the film's faces, which the potential and the assumed amount of hydrogen set, and the standard errors leave that out. The potential feels no long-range field, and nothing keeps a film unpolarised. So a stack's barriers are for the film's middle, between faces whose own can differ by 2 eV. An insulator that is grown on a sheet may meet it quite differently, and its screening of the sheet's gap isn't included.", "A stack has a gap if r²SCAN gives it over 0.3 eV at its one k-point. The others are averaged in, and the mean is unsound if they are the majority.", "The learned potential treated Tb as Y. DFT has Tb with its 4f shell in the core, so the edges leave out any 4f levels.", "By our own rule, a cell is partly crystallised if its cations' strongest Bragg peak is over half a perfect crystal's. Glassy ones have 0.15 to 0.4 of it, and some lie between.", "The hybrid's gaps of these glasses can miss those of real films by about 2 eV either way. Silica's is 9.9 eV against a measured 8.9 (Afanas'ev and Stesmans, 2000).", "The quick quench leaves defects in some films, such as molecules of water, or silicon with under four anions."], "this_stack": {"electron_barrier_ev": 1.544, "hole_barrier_ev": 1.889, "r2scan_gap_at_one_k_point_ev": 1.975}, "mean_of_all_stacks": {"electron_barrier_ev": 1.194, "hole_barrier_ev": 2.238, "percent_with_a_gap": 100.0}, "partly_crystallised": false, "strongest_bragg_peak_of_the_cations": 0.215, "closest_pair_across_without_hydrogen": {"atoms": "Se–O", "angstrom": 2.93}, "hydrogens_on_no_anion": 0, "oxygens_with_two_or_more_hydrogens": 0, "quench_ps": 15.3, "structure_from_learned_potential": {"lattice_angstrom": [[11.424, 0.0, 0.0], [-5.712, 9.894, 0.0], [0.0, 0.0, 25.388]], "sites_fractional": [["W", 0.1639, 0.647, 0.0599], ["Se", 0.8282, 0.3108, 0.9954], ["Se", 0.8316, 0.312, 0.1261], ["W", 0.3315, 0.9793, 0.0601], ["Se", 0.9958, 0.6443, 0.9949], ["Se", 0.9979, 0.6458, 0.126], ["W", 0.1655, 0.1451, 0.0593], ["Se", 0.8298, 0.8111, 0.995], ["Se", 0.8311, 0.8115, 0.1263], ["W", 0.3348, 0.4784, 0.0599], ["Se", 0.9959, 0.1425, 0.9945], ["Se", 0.9993, 0.1434, 0.1246], ["W", 0.4974, 0.8109, 0.0612], ["Se", 0.1645, 0.4775, 0.9952], ["Se", 0.1644, 0.4774, 0.1229], ["W", 0.4983, 0.3122, 0.0606], ["Se", 0.1641, 0.9774, 0.9943], ["Se", 0.1644, 0.9789, 0.1249], ["W", 0.6637, 0.6448, 0.061], ["Se", 0.3333, 0.312, 0.9943], ["Se", 0.3306, 0.3106, 0.1257], ["W", 0.8302, 0.9771, 0.0608], ["Se", 0.4992, 0.6463, 0.9947], ["Se", 0.4972, 0.6444, 0.1267], ["W", 0.663, 0.1452, 0.0613], ["Se", 0.3324, 0.8126, 0.9952], ["Se", 0.3303, 0.8126, 0.1255], ["W", 0.8298, 0.4785, 0.0609], ["Se", 0.4985, 0.1459, 0.9949], ["Se", 0.4962, 0.1449, 0.1264], ["W", 0.9967, 0.8112, 0.0603], ["Se", 0.6642, 0.4788, 0.995], ["Se", 0.6638, 0.4785, 0.1269], ["W", 0.9949, 0.3081, 0.0599], ["Se", 0.6626, 0.9783, 0.9966], ["Se", 0.6647, 0.9786, 0.1268], ["O", 0.8435, 0.7977, 0.7071], ["Tb", 0.628, 0.0015, 0.8193], ["Tb", 0.2028, 0.6204, 0.3254], ["Tb", 0.8019, 0.0884, 0.706], ["O", 0.6183, 0.5663, 0.624], ["O", 0.6058, 0.0296, 0.2825], ["O", 0.533, 0.4637, 0.3064], ["Ga", 0.9337, 0.4324, 0.376], ["O", 0.8379, 0.64, 0.5544], ["O", 0.6774, 0.3011, 0.5697], ["Tb", 0.1166, 0.4593, 0.7241], ["O", 0.3959, 0.8866, 0.4919], ["O", 0.2569, 0.8374, 0.3294], ["Ga", 0.6457, 0.5192, 0.8071], ["O", 0.1911, 0.2612, 0.2386], ["Ga", 0.9912, 0.7471, 0.5152], ["Ga", 0.6324, 0.182, 0.4014], ["Ga", 0.0044, 0.9453, 0.6814], ["O", 0.6412, 0.5766, 0.4151], ["O", 0.6541, 0.6876, 0.8115], ["Tb", 0.8049, 0.2525, 0.5138], ["O", 0.1557, 0.2837, 0.8875], ["Ga", 0.1791, 0.053, 0.4595], ["Ga", 0.0662, 0.5442, 0.4688], ["Tb", 0.4333, 0.0358, 0.3156], ["O", 0.1004, 0.3198, 0.7835], ["O", 0.6439, 0.5378, 0.7327], ["O", 0.9434, 0.356, 0.5791], ["Tb", 0.9687, 0.1392, 0.8294], ["O", 0.6684, 0.1286, 0.6495], ["O", 0.4834, 0.365, 0.8184], ["O", 0.3376, 0.5668, 0.6082], ["O", 0.6682, 0.3226, 0.2628], ["O", 0.0036, 0.9199, 0.6096], ["O", 0.1601, 0.6437, 0.887], ["Tb", 0.2679, 0.8281, 0.4199], ["O", 0.5353, 0.2523, 0.3661], ["Ga", 0.6463, 0.4056, 0.3242], ["O", 0.9947, 0.4327, 0.3017], ["O", 0.8, 0.5338, 0.8342], ["O", 0.342, 0.5098, 0.7939], ["O", 0.3592, 0.4036, 0.4042], ["O", 0.4525, 0.7882, 0.8111], ["O", 0.5825, 0.7577, 0.2809], ["O", 0.8066, 0.8766, 0.5213], ["Tb", 0.5921, 0.9074, 0.4555], ["Tb", 0.5015, 0.3524, 0.4478], ["O", 0.9487, 0.2251, 0.2261], ["O", 0.9352, 0.3115, 0.6805], ["O", 0.6008, 0.1691, 0.8469], ["Ga", 0.166, 0.9731, 0.7781], ["O", 0.2775, 0.6831, 0.7124], ["O", 0.6191, 0.2323, 0.4677], ["Tb", 0.3968, 0.4042, 0.6165], ["Ga", 0.7035, 0.478, 0.5818], ["O", 0.1223, 0.6973, 0.5082], ["Ga", 0.3464, 0.8219, 0.7632], ["O", 0.6521, 0.3009, 0.7531], ["O", 0.7934, 0.2402, 0.3656], ["Tb", 0.5109, 0.6181, 0.354], ["O", 0.8897, 0.7247, 0.4562], ["O", 0.0116, 0.9634, 0.2412], ["Ga", 0.178, 0.0439, 0.5796], ["O", 0.644, 0.8454, 0.3796], ["O", 0.8046, 0.4929, 0.3621], ["O", 0.8491, 0.0609, 0.3067], ["O", 0.5343, 0.7019, 0.7067], ["O", 0.084, 0.6183, 0.3992], ["Tb", 0.1403, 0.4176, 0.2381], ["O", 0.7773, 0.0136, 0.8791], ["O", 0.3537, 0.1255, 0.7649], ["O", 0.8086, 0.0932, 0.4543], ["O", 0.057, 0.1098, 0.4491], ["O", 0.0812, 0.3786, 0.3916], ["O", 0.2156, 0.8433, 0.7968], ["O", 0.8097, 0.1748, 0.7831], ["O", 0.722, 0.9094, 0.634], ["O", 0.7938, 0.9581, 0.7769], ["O", 0.7751, 0.4521, 0.6511], ["Ga", 0.8059, 0.314, 0.6286], ["O", 0.3472, 0.6569, 0.3933], ["Tb", 0.3431, 0.6954, 0.538], ["O", 0.934, 0.1176, 0.5599], ["O", 0.4399, 0.8397, 0.6156], ["O", 0.2928, 0.4927, 0.3027], ["O", 0.3316, 0.0426, 0.5998], ["O", 0.3483, 0.1653, 0.4849], ["Tb", 0.812, 0.347, 0.8149], ["Tb", 0.8013, 0.2275, 0.2756], ["O", 0.1281, 0.1051, 0.7977], ["O", 0.2253, 0.6443, 0.236], ["Tb", 0.1728, 0.4681, 0.8509], ["O", 0.5212, 0.7197, 0.4997], ["Tb", 0.3108, 0.2957, 0.3095], ["Ga", 0.8217, 0.817, 0.7811], ["Ga", 0.6157, 0.9759, 0.606], ["Tb", 0.1017, 0.9353, 0.3234], ["O", 0.902, 0.7812, 0.3406], ["Ga", 0.0151, 0.1216, 0.2623], ["Ga", 0.9147, 0.0448, 0.4932], ["O", 0.0325, 0.5163, 0.7935], ["Tb", 0.6847, 0.6628, 0.4986], ["O", 0.503, 0.9992, 0.3955], ["O", 0.5588, 0.4496, 0.5295], ["Ga", 0.6349, 0.393, 0.6978], ["O", 0.9489, 0.3236, 0.8744], ["Ga", 0.5079, 0.2184, 0.8027], ["O", 0.2386, 0.3716, 0.6839], ["Tb", 0.4686, 0.0928, 0.5304], ["O", 0.6366, 0.0391, 0.5389], ["O", 0.978, 0.8337, 0.8058], ["O", 0.218, 0.2206, 0.586], ["Tb", 0.0649, 0.2705, 0.6183], ["Tb", 0.2845, 0.2991, 0.7612], ["Ga", 0.8598, 0.9429, 0.5893], ["Tb", 0.0253, 0.6797, 0.8333], ["O", 0.2071, 0.5138, 0.4873], ["Ga", 0.252, 0.4759, 0.4211], ["Ga", 0.6694, 0.9251, 0.3145], ["Ga", 0.4004, 0.697, 0.661], ["Ga", 0.674, 0.6722, 0.6822], ["O", 0.9827, 0.0944, 0.6757], ["Ga", 0.8289, 0.6577, 0.3905], ["O", 0.0957, 0.1331, 0.3329], ["O", 0.8999, 0.4086, 0.4539], ["Ga", 0.4942, 0.6674, 0.7803], ["O", 0.4612, 0.2901, 0.672], ["O", 0.4904, 0.9791, 0.7382], ["O", 0.1919, 0.9625, 0.4044], ["Tb", 0.9552, 0.162, 0.3833], ["Tb", 0.4005, 0.0725, 0.6838], ["O", 0.3047, 0.1043, 0.2897], ["O", 0.1074, 0.9388, 0.5185], ["O", 0.1624, 0.9626, 0.7037], ["H", 0.6385, 0.3513, 0.2325], ["H", 0.541, 0.7495, 0.2472], ["H", 0.0823, 0.9935, 0.2151], ["H", 0.2029, 0.703, 0.2172], ["H", 0.2232, 0.7078, 0.912], ["H", 0.927, 0.2978, 0.9108], ["H", 0.7646, 0.0096, 0.9167], ["H", 0.2268, 0.2625, 0.8911]]}, "structure_after_r2scan": {"lattice_angstrom": [[11.424, 0.0, 0.0], [-5.712, 9.894, 0.0], [0.0, 0.0, 25.388]], "sites_fractional": [["W", 0.1575, 0.6296, 0.0588], ["Se", 0.8212, 0.2921, 0.9943], ["Se", 0.825, 0.2943, 0.1254], ["W", 0.3263, 0.9622, 0.0592], ["Se", 0.9901, 0.6272, 0.993], ["Se", 0.9912, 0.6279, 0.1254], ["W", 0.1586, 0.1283, 0.0583], ["Se", 0.8239, 0.7939, 0.9933], ["Se", 0.8249, 0.7938, 0.1258], ["W", 0.3269, 0.4597, 0.0586], ["Se", 0.9905, 0.1256, 0.9928], ["Se", 0.993, 0.1269, 0.1247], ["W", 0.4901, 0.7919, 0.0605], ["Se", 0.1581, 0.461, 0.9938], ["Se", 0.1578, 0.4601, 0.1222], ["W", 0.4913, 0.2934, 0.0592], ["Se", 0.158, 0.9598, 0.9932], ["Se", 0.1582, 0.9612, 0.1241], ["W", 0.658, 0.6279, 0.0596], ["Se", 0.3267, 0.2939, 0.9927], ["Se", 0.3247, 0.2929, 0.125], ["W", 0.8257, 0.9603, 0.0598], ["Se", 0.492, 0.6279, 0.9933], ["Se", 0.4907, 0.6253, 0.1259], ["W", 0.6562, 0.1272, 0.0605], ["Se", 0.3267, 0.7954, 0.9942], ["Se", 0.3242, 0.7954, 0.1251], ["W", 0.825, 0.4613, 0.0595], ["Se", 0.4923, 0.1278, 0.9933], ["Se", 0.4902, 0.1276, 0.1261], ["W", 0.9899, 0.793, 0.0592], ["Se", 0.6582, 0.4612, 0.9936], ["Se", 0.6579, 0.4606, 0.1252], ["W", 0.9891, 0.2906, 0.0588], ["Se", 0.6553, 0.9594, 0.9959], ["Se", 0.6583, 0.96, 0.1262], ["O", 0.8456, 0.8031, 0.7074], ["Tb", 0.6341, 0.003, 0.8228], ["Tb", 0.201, 0.6242, 0.326], ["Tb", 0.7918, 0.088, 0.707], ["O", 0.6195, 0.5721, 0.6238], ["O", 0.6058, 0.0312, 0.2816], ["O", 0.5336, 0.468, 0.3078], ["Ga", 0.9317, 0.4345, 0.3761], ["O", 0.8389, 0.6426, 0.5546], ["O", 0.6763, 0.304, 0.57], ["Tb", 0.1147, 0.4628, 0.7229], ["O", 0.3956, 0.8919, 0.4932], ["O", 0.2547, 0.8418, 0.3295], ["Ga", 0.6489, 0.5248, 0.8079], ["O", 0.1931, 0.2655, 0.2389], ["Ga", 0.9909, 0.7518, 0.5153], ["Ga", 0.632, 0.1849, 0.4019], ["Ga", 0.0064, 0.9528, 0.6823], ["O", 0.641, 0.5814, 0.4157], ["O", 0.6587, 0.6932, 0.8131], ["Tb", 0.8063, 0.2552, 0.5147], ["O", 0.1619, 0.2874, 0.8874], ["Ga", 0.1784, 0.0574, 0.4601], ["Ga", 0.0642, 0.5473, 0.4686], ["Tb", 0.4339, 0.0392, 0.3156], ["O", 0.1077, 0.3282, 0.7827], ["O", 0.6478, 0.545, 0.7335], ["O", 0.9429, 0.3622, 0.5809], ["Tb", 0.9759, 0.1451, 0.8283], ["O", 0.6582, 0.1309, 0.6495], ["O", 0.4895, 0.3679, 0.8186], ["O", 0.3407, 0.5741, 0.6093], ["O", 0.6669, 0.3265, 0.2629], ["O", 0.0035, 0.9267, 0.6103], ["O", 0.1705, 0.653, 0.8871], ["Tb", 0.2661, 0.8318, 0.4211], ["O", 0.5353, 0.2554, 0.3664], ["Ga", 0.6462, 0.409, 0.3246], ["O", 0.9935, 0.4345, 0.3014], ["O", 0.8049, 0.5411, 0.8337], ["O", 0.352, 0.5116, 0.794], ["O", 0.3577, 0.407, 0.4043], ["O", 0.4534, 0.7885, 0.8136], ["O", 0.5818, 0.76, 0.2802], ["O", 0.8068, 0.8794, 0.5222], ["Tb", 0.5904, 0.9108, 0.4558], ["Tb", 0.5016, 0.3558, 0.4476], ["O", 0.9497, 0.2277, 0.2248], ["O", 0.927, 0.3105, 0.6819], ["O", 0.6075, 0.1737, 0.8486], ["Ga", 0.1721, 0.979, 0.7776], ["O", 0.2816, 0.6875, 0.7139], ["O", 0.6203, 0.2364, 0.4681], ["Tb", 0.3953, 0.4087, 0.6169], ["Ga", 0.7032, 0.4817, 0.5821], ["O", 0.1228, 0.7027, 0.5069], ["Ga", 0.3539, 0.8273, 0.7641], ["O", 0.6546, 0.3014, 0.7525], ["O", 0.7916, 0.2421, 0.3649], ["Tb", 0.5098, 0.6227, 0.3547], ["O", 0.8904, 0.7302, 0.4563], ["O", 0.0207, 0.9723, 0.2388], ["Ga", 0.1785, 0.048, 0.5807], ["O", 0.6448, 0.8506, 0.3791], ["O", 0.8041, 0.496, 0.3625], ["O", 0.8501, 0.0647, 0.3055], ["O", 0.5382, 0.7084, 0.7075], ["O", 0.0803, 0.6213, 0.3991], ["Tb", 0.1411, 0.4225, 0.2388], ["O", 0.7892, 0.0228, 0.8818], ["O", 0.361, 0.1251, 0.7662], ["O", 0.8074, 0.0958, 0.454], ["O", 0.0558, 0.1132, 0.4494], ["O", 0.0819, 0.3836, 0.3904], ["O", 0.2201, 0.8472, 0.7958], ["O", 0.8133, 0.1776, 0.7846], ["O", 0.7197, 0.9139, 0.634], ["O", 0.7957, 0.961, 0.7787], ["O", 0.7719, 0.455, 0.6515], ["Ga", 0.8023, 0.3166, 0.6295], ["O", 0.3452, 0.6614, 0.3945], ["Tb", 0.34, 0.6986, 0.5388], ["O", 0.9299, 0.1218, 0.5594], ["O", 0.4379, 0.8454, 0.6167], ["O", 0.2953, 0.4986, 0.3033], ["O", 0.3333, 0.0504, 0.6015], ["O", 0.3476, 0.1689, 0.4852], ["Tb", 0.8162, 0.3515, 0.8162], ["Tb", 0.7998, 0.2308, 0.2744], ["O", 0.1365, 0.113, 0.7965], ["O", 0.2231, 0.6485, 0.2353], ["Tb", 0.1829, 0.4754, 0.8498], ["O", 0.5182, 0.7214, 0.4999], ["Tb", 0.3115, 0.2991, 0.3109], ["Ga", 0.8258, 0.821, 0.7816], ["Ga", 0.6132, 0.9794, 0.6058], ["Tb", 0.1021, 0.9373, 0.3232], ["O", 0.9002, 0.7839, 0.3404], ["Ga", 0.0159, 0.1252, 0.262], ["Ga", 0.9126, 0.0467, 0.4932], ["O", 0.036, 0.5203, 0.7938], ["Tb", 0.6829, 0.6654, 0.4991], ["O", 0.5006, 0.0025, 0.3964], ["O", 0.5589, 0.4512, 0.5297], ["Ga", 0.6352, 0.3982, 0.6994], ["O", 0.9582, 0.3321, 0.8747], ["Ga", 0.514, 0.2215, 0.804], ["O", 0.2378, 0.3751, 0.6829], ["Tb", 0.4694, 0.0985, 0.5314], ["O", 0.637, 0.0417, 0.5387], ["O", 0.9844, 0.8411, 0.8054], ["O", 0.2164, 0.2239, 0.5857], ["Tb", 0.0613, 0.2718, 0.619], ["Tb", 0.2936, 0.3046, 0.7587], ["Ga", 0.8589, 0.9479, 0.59], ["Tb", 0.0307, 0.6853, 0.834], ["O", 0.2039, 0.5156, 0.4877], ["Ga", 0.2509, 0.4792, 0.4217], ["Ga", 0.6709, 0.9279, 0.3136], ["Ga", 0.404, 0.7041, 0.662], ["Ga", 0.6764, 0.6777, 0.6821], ["O", 0.9771, 0.0973, 0.6768], ["Ga", 0.8279, 0.6614, 0.3908], ["O", 0.0956, 0.1352, 0.3331], ["O", 0.8989, 0.41, 0.4535], ["Ga", 0.4997, 0.6725, 0.781], ["O", 0.4575, 0.2975, 0.6765], ["O", 0.503, 0.9819, 0.7397], ["O", 0.1927, 0.9694, 0.4042], ["Tb", 0.9543, 0.1656, 0.3832], ["Tb", 0.4126, 0.0801, 0.6844], ["O", 0.3057, 0.1087, 0.2884], ["O", 0.1088, 0.9429, 0.5191], ["O", 0.1673, 0.9741, 0.7033], ["H", 0.6295, 0.3513, 0.2338], ["H", 0.5328, 0.7512, 0.2483], ["H", 0.1046, 0.0145, 0.2191], ["H", 0.1991, 0.7096, 0.2192], ["H", 0.2515, 0.7291, 0.9007], ["H", 0.9386, 0.2982, 0.9102], ["H", 0.7831, 0.0303, 0.9192], ["H", 0.2341, 0.2671, 0.8861]]}, "definitions": "The barrier for holes is the channel's valence edge less the insulator's, and that for electrons is the insulator's conduction edge less the channel's. By our own rule, the glass's valence edge passes over one filled level for every 20 anions, which in oxides usually puts it 0.2 to 0.7 eV under the highest, and with nitrogen can put it further. Its conduction edge passes over up to as many empty levels that are spread over fewer than ten atoms.", "run_times": ["r²SCAN and HSE06 on the channel in our DFT code, 2 runs (3 to 12 atoms): 24 to 45 s each on 16 vCPUs (AMD EPYC, Intel Xeon).", "melt, quench and vibrations of the glass with PET-MAD, 6 runs (110 atoms): 2,431 to 2,535 s each on 4 vCPUs (AMD EPYC).", "r²SCAN relaxation of the glass in our DFT code, 6 runs (110 atoms): 120 to 667 s each on 16 vCPUs (AMD EPYC).", "levels of the glass in our DFT code, once with HSE06 and twice with dielectric-dependent PBE0, 6 runs (110 atoms): 600 to 714 s each on 16 vCPUs (AMD EPYC, Intel Xeon).", "melt and quench of the film with PET-MAD, 16 runs (142 atoms): 2,154 to 3,027 s each on 4 vCPUs (AMD EPYC).", "relaxation of the sheet on the film with PET-MAD and D3, 16 runs (178 atoms): 396 to 761 s each on 4 vCPUs (AMD EPYC).", "r²SCAN+rVV10 relaxation of the stack in our DFT code, 15 runs (178 atoms): 100 to 294 s each on 16 vCPUs (AMD EPYC, Intel Xeon).", "r²SCAN+rVV10 relaxation of the stack in our DFT code, with no result as it stopped with an error, 2 runs: 269 to 291 s each on 16 vCPUs (AMD EPYC)."]}